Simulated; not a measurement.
{"material": "YSi on GaSb(110)", "family": "semiconductors under one contact", "design": {"semiconductor": "GaSb", "face": "(110)", "contact": "YSi"}, "name": "YSi on GaSb(110)", "semiconductor": "GaSb", "semiconductor_face": "(110)", "contact": "YSi", "contact_structure": "CrB type", "contact_space_group": "Cmcm", "spin": "none, so any magnetic order is left out", "terminating_element": null, "segregated_element": null, "method": "Periodic cells of alternating semiconductor and contact, each with two interfaces and its own orientation of the contact, which takes the strain. The learned potential PET-MAD chose each cell's endings and arrangement. Our DFT code then relaxed all but the semiconductor's middle in r²SCAN (PAW, 480 eV). A barrier joins r²SCAN's Fermi level to the bulk's HSE06 band edges through the electrostatic potential in that middle, with spin–orbit coupling in the valence edge. It and the interface energy are means of the cell's two interfaces. The interface energy is against the bulk semiconductor and the strained contact, whose strain energy is the learned potential's, at the chemical potentials given, which are in the middle of any range that is left free, and against the pure element for any added atoms. That with no reservoir has each cell at the potentials that favour it least, of those that the two crystals allow. A relaxation has settled once its forces are under 0.12 eV/Å and the next step promises under 0.03 eV, or once they are under 0.35 eV/Å and two steps have gained under 0.03 eV.", "check_against_measurements": {"summary": "The calculated electron barriers were compared with 84 published values, for cleanly laid metals and a few silicides on 16 semiconductors, and their difference between two semiconductors under one contact was 0.42 eV off (root mean square), or 0.38 eV without two partly finished cases. Diamond, SiC, GaN and ZnO were then set aside, as their barriers had been 0.6 to 1.2 eV off in separate checks of changing the contact, and on the other eleven it was 0.30 eV off, against 0.58 eV for predicting none, with barriers that were 0.16 eV too low on average, and nearly 0.4 eV on ZnS, ZnTe and CdTe. The difference between two contacts on one III–V crystal was worse than predicting none, and so was that between two nitrides or other such compounds on Si or Ge. On Ge, counting a later comparison, six of the seven contacts that were calculated under 0.35 eV measure 0.49 to 0.60. The ordered alloys, InAs, GaSb, AlSb, AlP, BP, BAs, BeTe, CdSe, the polar faces of CdS, compound contacts on any of these but Si and Ge, hole barriers, interface energies and the effect of changing the face are unchecked.", "properties": {"electron barrier": {"bar": "missed, with an error in a change of 0.42 eV, against a bar of 0.40 and 1.50 for predicting no change, once two partly finished cases are counted", "least_change_taken_as_resolved": "0.45 eV"}}, "failed": {"a barrier's change between two contacts on one III–V crystal": "an error in a change of 0.22 eV, against a bar of 0.40 and 0.17 for predicting no change", "a barrier's change between two nitrides or other such compounds on Si or Ge": "an error in a change of 0.36 eV, against a bar of 0.40 and 0.26 for predicting no change"}}, "notes": ["every interface is clean and at 0 K; the search lets the outer 3 to 4 Å of each crystal mix, which for a reactive metal can take up most or all of the contact, as that may be only 11 Å thick", "the search is short and can miss the lowest arrangement, and the barriers have no image lowering or band bending", "the k-mesh is shifted to leave out the zone's centre, so states at a band's very edge aren't sampled; a negative barrier means that the Fermi level lies in the band, and its size is rough", "VASP supplied the band edges' small steps from the k-mesh to the true extrema, and the spin–orbit shift"], "caution": "Some of these results are doubtful; see the notes after them.", "electron_barrier_eV": 0.26, "hole_barrier_eV": 0.28, "hse06_band_gap_eV": 0.54, "interface_energy_J_per_m2": -0.0, "interface_energy_with_no_reservoir_J_per_m2": 0.79, "values_are": "means over the cells", "cells_without_a_result": 0, "barrier_standard_error_eV": 0.13, "barrier_standard_error_is": "from these cells' scatter", "chemical_potentials_against_the_elements_eV": {"Ga": -0.23, "Sb": -0.23, "Y": -0.92, "Si": -0.92}, "cells": [{"contact_face": "(010)", "contact_strains_percent": [6.5, 1.1], "area_angstrom2": 106.4, "formula": "Ga51Sb52Si24Y36", "electron_barrier_eV": 0.13, "hole_barrier_eV": 0.41, "interface_energy_J_per_m2": -0.11, "rough_electron_barriers_at_the_semiconductors_upper_and_lower_faces_from_the_field_in_its_middle_eV": [0.06, 0.19], "depth_of_the_deepest_atom_whose_bonding_differs_from_the_bulks_angstrom": 4.4, "k_mesh": [4, 2, 1], "largest_force_eV_per_angstrom": 0.096, "relaxation_settled": true, "thickest_mixed_layer_angstrom": 3.5, "contact_atoms": 60, "contact_atoms_over_3.6_angstrom_from_the_semiconductors": 31, "structure_from_the_learned_potential": {"lattice_angstrom": [[8.672, 0.0, 0.0], [0.0, 12.264, 0.0], [2.668, -5.043, 41.121]], "species": ["Si", "Si", "Si", "Si", "Si", "Si", "Y", "Y", "Y", "Y", "Y", "Y", "Ga", "Y", "Y", "Y", "Y", "Y", "Ga", "Sb", "Ga", "Sb", "Sb", "Sb", "Y", "Ga", "Y", "Sb", "Ga", "Sb", "Ga", "Sb", "Sb", "Ga", "Sb", "Sb", "Sb", "Sb", "Ga", "Ga", "Ga", "Ga", "Sb", "Sb", "Sb", "Sb", "Ga", "Ga", "Ga", "Ga", "Sb", "Sb", "Sb", "Sb", "Ga", "Ga", "Ga", "Ga", "Sb", "Sb", "Sb", "Sb", "Ga", "Ga", "Ga", "Ga", "Sb", "Sb", "Sb", "Sb", "Ga", "Ga", "Ga", "Ga", "Sb", "Sb", "Sb", "Sb", "Ga", "Ga", "Ga", "Ga", "Sb", "Sb", "Sb", "Sb", "Ga", "Ga", "Ga", "Ga", "Sb", "Ga", "Ga", "Sb", "Ga", "Ga", "Sb", "Sb", "Ga", "Sb", "Sb", "Ga", "Ga", "Ga", "Sb", "Sb", "Ga", "Ga", "Sb", "Sb", "Ga", "Ga", "Sb", "Sb", "Y", "Sb", "Y", "Y", "Sb", "Sb", "Sb", "Ga", "Y", "Y", "Ga", "Ga", "Ga", "Y", "Y", "Y", "Y", "Y", "Y", "Si", "Si", "Si", "Si", "Si", "Si", "Si", "Si", "Si", "Si", "Si", "Si", "Y", "Y", "Y", "Y", "Y", "Y", "Y", "Y", "Y", "Y", "Y", "Y", "Si", "Si", "Si", "Si", "Si", "Si"], "cartesian_positions_angstrom": [[8.181, 2.127, -16.254], [3.824, 2.124, -16.177], [8.153, 6.262, -16.042], [3.862, 10.307, -16.026], [3.832, 6.225, -16.027], [8.183, 10.288, -16.022], [5.98, 4.197, -15.536], [1.683, 12.304, -15.529], [1.624, 4.197, -15.524], [6.034, 0.114, -15.439], [1.689, 8.266, -15.408], [6.001, 8.266, -15.39], [8.488, 2.025, -13.695], [3.537, 2.154, -13.273], [3.983, 10.424, -12.952], [8.098, 6.143, -12.951], [8.159, 10.379, -12.931], [3.808, 5.983, -12.893], [1.351, 4.01, -12.74], [6.085, 3.584, -12.606], [6.278, 0.646, -12.458], [1.73, 12.287, -12.449], [1.738, 8.204, -12.319], [5.991, 8.186, -12.249], [8.548, 1.669, -10.622], [2.446, 3.374, -10.508], [4.782, 1.679, -10.078], [0.329, 5.087, -10.05], [6.684, 3.87, -9.918], [4.35, 5.126, -9.83], [2.015, 9.317, -9.81], [4.244, 10.803, -9.768], [8.49, 10.797, -9.755], [6.35, 9.234, -9.69], [2.17, 1.674, -7.772], [2.143, 7.759, -7.616], [6.566, 1.529, -7.602], [6.507, 7.636, -7.585], [0.049, 6.153, -7.578], [0.076, 12.26, -7.555], [4.265, 12.26, -7.516], [4.278, 6.233, -7.482], [0.0, 10.731, -5.42], [0.0, 4.599, -5.42], [4.336, 10.731, -5.42], [4.336, 4.599, -5.42], [2.168, 3.066, -5.42], [2.168, 9.198, -5.42], [6.504, 3.066, -5.42], [6.504, 9.198, -5.42], [2.168, 1.533, -3.252], [2.168, 7.665, -3.252], [6.504, 1.533, -3.252], [6.504, 7.665, -3.252], [4.336, 6.132, -3.252], [4.336, 0.0, -3.252], [0.0, 6.132, -3.252], [0.0, 0.0, -3.252], [4.336, 4.599, -1.084], [4.336, 10.731, -1.084], [0.0, 4.599, -1.084], [0.0, 10.731, -1.084], [6.504, 9.198, -1.084], [6.504, 3.066, -1.084], [2.168, 9.198, -1.084], [2.168, 3.066, -1.084], [6.504, 7.665, 1.084], [6.504, 1.533, 1.084], [2.168, 7.665, 1.084], [2.168, 1.533, 1.084], [0.0, 0.0, 1.084], [0.0, 6.132, 1.084], [4.336, 0.0, 1.084], [4.336, 6.132, 1.084], [0.0, 10.731, 3.252], [0.0, 4.599, 3.252], [4.336, 10.731, 3.252], [4.336, 4.599, 3.252], [2.168, 3.066, 3.252], [2.168, 9.198, 3.252], [6.504, 3.066, 3.252], [6.504, 9.198, 3.252], [2.168, 1.533, 5.42], [2.168, 7.665, 5.42], [6.504, 1.533, 5.42], [6.504, 7.665, 5.42], [4.336, 6.132, 5.42], [4.336, 0.0, 5.42], [0.0, 6.132, 5.42], [0.0, 0.0, 5.42], [4.332, 4.541, 7.553], [2.182, 9.238, 7.553], [6.489, 9.238, 7.553], [8.671, 10.752, 7.598], [2.155, 3.03, 7.61], [6.511, 3.031, 7.609], [8.67, 4.564, 7.611], [4.335, 10.782, 7.628], [8.667, 0.105, 9.696], [2.167, 7.574, 9.67], [6.506, 7.572, 9.669], [4.337, 6.008, 9.722], [4.332, 0.074, 9.796], [0.003, 6.032, 9.833], [2.157, 1.61, 9.853], [6.504, 1.611, 9.851], [1.991, 9.102, 11.811], [6.676, 9.099, 11.812], [-0.006, 10.865, 11.865], [4.333, 10.772, 11.941], [2.093, 3.172, 12.058], [6.575, 3.17, 12.056], [4.334, 4.665, 12.052], [-0.003, 4.84, 12.278], [4.334, 7.655, 12.661], [2.378, 1.493, 14.134], [2.131, 10.793, 14.154], [6.534, 10.792, 14.156], [6.311, 1.495, 14.136], [6.562, 7.706, 14.868], [2.101, 7.711, 14.866], [-0.0, 5.978, 15.017], [0.008, 3.032, 15.055], [4.34, 3.51, 15.064], [4.333, 6.516, 15.893], [-0.001, 11.408, 16.075], [4.334, 11.21, 16.075], [2.196, 1.015, 17.338], [6.478, 1.017, 17.336], [2.082, 5.353, 17.46], [6.591, 5.353, 17.459], [6.513, 9.393, 17.526], [2.16, 9.394, 17.526], [0.002, 3.062, 18.046], [4.336, 3.206, 18.072], [0.001, 7.346, 18.352], [4.334, 7.317, 18.365], [4.336, 11.383, 18.448], [0.0, 11.386, 18.457], [-0.001, 9.339, 19.866], [4.338, 9.356, 19.86], [-0.0, 1.235, 19.763], [4.336, 1.267, 19.743], [0.002, 5.298, 19.764], [4.337, 5.229, 19.731], [6.496, 11.442, 20.5], [2.173, 11.435, 20.509], [6.52, 3.24, 20.391], [2.156, 3.241, 20.392], [6.502, 7.286, 20.462], [2.174, 7.291, 20.473], [-0.006, 9.35, 22.787], [4.335, 9.359, 22.766], [-0.011, 1.243, 22.763], [4.337, 1.242, 22.764], [0.003, 5.246, 22.779], [4.349, 5.226, 22.762], [6.49, 11.439, 23.44], [2.156, 11.505, 23.431], [6.513, 3.237, 23.472], [2.164, 3.237, 23.473], [6.515, 7.292, 23.44], [2.176, 7.246, 23.449]]}, "structure_relaxed_in_r2scan": {"lattice_angstrom": [[8.672, 0.0, 0.0], [0.0, 12.264, 0.0], [2.652, -5.052, 41.18]], "species": ["Si", "Si", "Si", "Si", "Si", "Si", "Y", "Y", "Y", "Y", "Y", "Y", "Ga", "Y", "Y", "Y", "Y", "Y", "Ga", "Sb", "Ga", "Sb", "Sb", "Sb", "Y", "Ga", "Y", "Sb", "Ga", "Sb", "Ga", "Sb", "Sb", "Ga", "Sb", "Sb", "Sb", "Sb", "Ga", "Ga", "Ga", "Ga", "Sb", "Sb", "Sb", "Sb", "Ga", "Ga", "Ga", "Ga", "Sb", "Sb", "Sb", "Sb", "Ga", "Ga", "Ga", "Ga", "Sb", "Sb", "Sb", "Sb", "Ga", "Ga", "Ga", "Ga", "Sb", "Sb", "Sb", "Sb", "Ga", "Ga", "Ga", "Ga", "Sb", "Sb", "Sb", "Sb", "Ga", "Ga", "Ga", "Ga", "Sb", "Sb", "Sb", "Sb", "Ga", "Ga", "Ga", "Ga", "Sb", "Ga", "Ga", "Sb", "Ga", "Ga", "Sb", "Sb", "Ga", "Sb", "Sb", "Ga", "Ga", "Ga", "Sb", "Sb", "Ga", "Ga", "Sb", "Sb", "Ga", "Ga", "Sb", "Sb", "Y", "Sb", "Y", "Y", "Sb", "Sb", "Sb", "Ga", "Y", "Y", "Ga", "Ga", "Ga", "Y", "Y", "Y", "Y", "Y", "Y", "Si", "Si", "Si", "Si", "Si", "Si", "Si", "Si", "Si", "Si", "Si", "Si", "Y", "Y", "Y", "Y", "Y", "Y", "Y", "Y", "Y", "Y", "Y", "Y", "Si", "Si", "Si", "Si", "Si", "Si"], "cartesian_positions_angstrom": [[8.199, 2.165, -16.243], [3.845, 2.139, -16.187], [8.174, 6.296, -16.067], [3.888, 10.332, -16.023], [3.848, 6.255, -16.056], [8.197, 10.322, -16.016], [6.014, 4.235, -15.588], [1.69, 12.357, -15.54], [1.643, 4.209, -15.594], [6.068, 0.162, -15.451], [1.707, 8.272, -15.431], [6.021, 8.263, -15.432], [8.559, 2.014, -13.66], [3.551, 2.172, -13.28], [4.016, 10.444, -12.986], [8.125, 6.179, -12.922], [8.172, 10.414, -12.941], [3.817, 6.016, -12.906], [1.391, 4.02, -12.845], [6.082, 3.599, -12.672], [6.288, 0.626, -12.426], [1.788, 12.271, -12.437], [1.74, 8.23, -12.324], [6.0, 8.213, -12.257], [8.619, 1.635, -10.552], [2.435, 3.488, -10.571], [4.754, 1.665, -10.142], [0.287, 5.113, -10.025], [6.679, 3.811, -9.974], [4.387, 5.171, -9.887], [2.025, 9.328, -9.812], [4.272, 10.798, -9.77], [8.48, 10.786, -9.733], [6.358, 9.207, -9.669], [2.137, 1.669, -7.758], [2.138, 7.753, -7.616], [6.498, 1.526, -7.592], [6.503, 7.616, -7.557], [0.045, 6.142, -7.574], [0.031, 12.271, -7.538], [4.231, 12.258, -7.512], [4.271, 6.208, -7.502], [0.0, 10.731, -5.42], [0.0, 4.599, -5.42], [4.336, 10.731, -5.42], [4.336, 4.599, -5.42], [2.168, 3.066, -5.42], [2.168, 9.198, -5.42], [6.504, 3.066, -5.42], [6.504, 9.198, -5.42], [2.168, 1.533, -3.252], [2.168, 7.665, -3.252], [6.504, 1.533, -3.252], [6.504, 7.665, -3.252], [4.336, 6.132, -3.252], [4.336, 0.0, -3.252], [0.0, 6.132, -3.252], [0.0, 0.0, -3.252], [4.336, 4.599, -1.084], [4.336, 10.731, -1.084], [0.0, 4.599, -1.084], [0.0, 10.731, -1.084], [6.504, 9.198, -1.084], [6.504, 3.066, -1.084], [2.168, 9.198, -1.084], [2.168, 3.066, -1.084], [6.504, 7.665, 1.084], [6.504, 1.533, 1.084], [2.168, 7.665, 1.084], [2.168, 1.533, 1.084], [0.0, 0.0, 1.084], [0.0, 6.132, 1.084], [4.336, 0.0, 1.084], [4.336, 6.132, 1.084], [0.0, 10.731, 3.252], [0.0, 4.599, 3.252], [4.336, 10.731, 3.252], [4.336, 4.599, 3.252], [2.168, 3.066, 3.252], [2.168, 9.198, 3.252], [6.504, 3.066, 3.252], [6.504, 9.198, 3.252], [2.168, 1.533, 5.42], [2.168, 7.665, 5.42], [6.504, 1.533, 5.42], [6.504, 7.665, 5.42], [4.336, 6.132, 5.42], [4.336, 0.0, 5.42], [0.0, 6.132, 5.42], [0.0, 0.0, 5.42], [4.335, 4.551, 7.549], [2.178, 9.231, 7.555], [6.492, 9.23, 7.556], [8.671, 10.752, 7.595], [2.153, 3.048, 7.605], [6.516, 3.048, 7.605], [8.671, 4.581, 7.596], [4.335, 10.782, 7.62], [8.669, 0.093, 9.704], [2.16, 7.59, 9.65], [6.511, 7.589, 9.651], [4.336, 6.05, 9.705], [4.332, 0.103, 9.767], [0.0, 6.045, 9.814], [2.151, 1.623, 9.837], [6.514, 1.623, 9.836], [2.047, 9.131, 11.765], [6.62, 9.135, 11.762], [-0.002, 10.854, 11.847], [4.334, 10.854, 11.897], [2.086, 3.157, 12.053], [6.579, 3.157, 12.052], [4.333, 4.662, 12.015], [-0.004, 4.84, 12.244], [4.337, 7.662, 12.779], [2.402, 1.528, 14.16], [2.146, 10.79, 14.13], [6.523, 10.788, 14.13], [6.283, 1.526, 14.159], [6.564, 7.657, 14.93], [2.105, 7.658, 14.923], [-0.001, 5.966, 15.047], [0.005, 3.045, 15.086], [4.342, 3.576, 15.078], [4.333, 6.541, 15.962], [-0.003, 11.33, 16.061], [4.335, 11.201, 16.058], [2.191, 1.0, 17.364], [6.483, 0.998, 17.363], [2.075, 5.341, 17.506], [6.6, 5.343, 17.506], [6.5, 9.362, 17.534], [2.173, 9.36, 17.529], [0.002, 3.092, 18.1], [4.339, 3.172, 18.127], [0.004, 7.333, 18.344], [4.334, 7.316, 18.419], [4.336, 11.355, 18.429], [0.003, 11.354, 18.438], [0.002, 9.346, 19.871], [4.331, 9.34, 19.886], [0.0, 1.2, 19.766], [4.337, 1.224, 19.751], [0.004, 5.311, 19.859], [4.337, 5.251, 19.832], [6.501, 11.419, 20.485], [2.174, 11.4, 20.478], [6.52, 3.236, 20.415], [2.155, 3.239, 20.418], [6.512, 7.283, 20.498], [2.164, 7.3, 20.504], [-0.023, 9.357, 22.813], [4.345, 9.357, 22.794], [-0.003, 1.21, 22.778], [4.33, 1.206, 22.779], [0.005, 5.248, 22.825], [4.35, 5.24, 22.809], [6.492, 11.412, 23.423], [2.153, 11.43, 23.392], [6.515, 3.221, 23.464], [2.171, 3.222, 23.454], [6.52, 7.316, 23.45], [2.169, 7.294, 23.46]]}}, {"contact_face": "(021)", "contact_strains_percent": [1.1, -6.1], "area_angstrom2": 106.4, "formula": "Ga52Sb54Si32Y42", "electron_barrier_eV": 0.39, "hole_barrier_eV": 0.15, "interface_energy_J_per_m2": 0.11, "rough_electron_barriers_at_the_semiconductors_upper_and_lower_faces_from_the_field_in_its_middle_eV": [0.51, 0.26], "k_mesh": [4, 2, 1], "largest_force_eV_per_angstrom": 0.08, "relaxation_settled": true, "thickest_mixed_layer_angstrom": 4.6, "contact_atoms": 74, "contact_atoms_over_3.6_angstrom_from_the_semiconductors": 47, "structure_from_the_learned_potential": {"lattice_angstrom": [[8.672, 0.0, 0.0], [0.0, 12.264, 0.0], [2.236, -3.757, 43.662]], "species": ["Y", "Y", "Y", "Y", "Y", "Y", "Y", "Y", "Si", "Si", "Si", "Si", "Si", "Si", "Si", "Si", "Y", "Y", "Y", "Y", "Y", "Y", "Y", "Y", "Sb", "Sb", "Sb", "Sb", "Sb", "Sb", "Ga", "Ga", "Ga", "Ga", "Ga", "Ga", "Sb", "Sb", "Sb", "Sb", "Ga", "Ga", "Sb", "Sb", "Ga", "Ga", "Sb", "Sb", "Ga", "Ga", "Sb", "Sb", "Sb", "Sb", "Ga", "Ga", "Ga", "Ga", "Sb", "Sb", "Sb", "Sb", "Ga", "Ga", "Ga", "Ga", "Sb", "Sb", "Sb", "Sb", "Ga", "Ga", "Ga", "Ga", "Sb", "Sb", "Sb", "Sb", "Ga", "Ga", "Ga", "Ga", "Sb", "Sb", "Sb", "Sb", "Ga", "Ga", "Ga", "Ga", "Sb", "Sb", "Sb", "Sb", "Ga", "Ga", "Ga", "Ga", "Sb", "Ga", "Sb", "Sb", "Sb", "Ga", "Ga", "Ga", "Ga", "Ga", "Sb", "Ga", "Ga", "Sb", "Sb", "Sb", "Sb", "Sb", "Sb", "Ga", "Ga", "Y", "Y", "Y", "Ga", "Ga", "Ga", "Sb", "Y", "Sb", "Sb", "Ga", "Sb", "Ga", "Sb", "Y", "Y", "Y", "Y", "Y", "Y", "Ga", "Si", "Si", "Si", "Si", "Si", "Si", "Si", "Si", "Y", "Y", "Y", "Y", "Y", "Y", "Y", "Y", "Si", "Si", "Si", "Si", "Si", "Si", "Si", "Si", "Y", "Y", "Y", "Y", "Y", "Y", "Y", "Y", "Si", "Si", "Si", "Si", "Si", "Si", "Si", "Si"], "cartesian_positions_angstrom": [[2.18, 4.426, -17.85], [6.515, 4.428, -17.851], [4.349, 10.581, -17.735], [0.012, 10.58, -17.734], [2.18, 1.032, -17.725], [6.515, 1.032, -17.726], [0.008, 7.241, -17.627], [4.347, 7.241, -17.627], [0.009, 2.591, -16.584], [4.346, 2.592, -16.585], [2.177, 8.778, -16.398], [6.512, 8.78, -16.399], [4.347, 4.95, -15.949], [0.011, 4.95, -15.95], [2.18, 11.099, -15.728], [6.516, 11.1, -15.728], [6.513, 3.044, -14.693], [2.177, 3.044, -14.693], [2.177, 6.454, -14.59], [6.514, 6.455, -14.59], [4.348, 0.42, -14.592], [0.012, 0.42, -14.592], [4.344, 9.373, -14.36], [0.008, 9.373, -14.36], [0.008, 4.548, -13.305], [4.344, 4.548, -13.305], [6.518, 1.143, -12.153], [2.182, 1.143, -12.154], [2.179, 8.342, -12.037], [6.515, 8.342, -12.037], [4.345, 11.566, -12.013], [0.009, 11.566, -12.012], [4.344, 6.722, -11.795], [0.007, 6.722, -11.796], [2.173, 3.002, -10.086], [6.51, 3.004, -10.087], [8.679, 4.661, -9.914], [4.339, 4.661, -9.914], [4.341, 10.764, -9.535], [0.004, 10.763, -9.535], [6.508, 9.291, -9.521], [2.172, 9.292, -9.521], [2.169, 1.657, -7.678], [6.504, 1.658, -7.68], [4.34, 6.049, -7.616], [0.004, 6.048, -7.616], [6.509, 7.571, -7.554], [2.172, 7.57, -7.555], [4.338, 0.142, -7.494], [8.674, 0.142, -7.494], [0.0, 10.731, -5.42], [0.0, 4.599, -5.42], [4.336, 10.731, -5.42], [4.336, 4.599, -5.42], [2.168, 3.066, -5.42], [2.168, 9.198, -5.42], [6.504, 3.066, -5.42], [6.504, 9.198, -5.42], [2.168, 1.533, -3.252], [2.168, 7.665, -3.252], [6.504, 1.533, -3.252], [6.504, 7.665, -3.252], [4.336, 6.132, -3.252], [4.336, 0.0, -3.252], [0.0, 6.132, -3.252], [0.0, 0.0, -3.252], [4.336, 4.599, -1.084], [4.336, 10.731, -1.084], [0.0, 4.599, -1.084], [0.0, 10.731, -1.084], [6.504, 9.198, -1.084], [6.504, 3.066, -1.084], [2.168, 9.198, -1.084], [2.168, 3.066, -1.084], [6.504, 7.665, 1.084], [6.504, 1.533, 1.084], [2.168, 7.665, 1.084], [2.168, 1.533, 1.084], [0.0, 0.0, 1.084], [0.0, 6.132, 1.084], [4.336, 0.0, 1.084], [4.336, 6.132, 1.084], [0.0, 10.731, 3.252], [0.0, 4.599, 3.252], [4.336, 10.731, 3.252], [4.336, 4.599, 3.252], [2.168, 3.066, 3.252], [2.168, 9.198, 3.252], [6.504, 3.066, 3.252], [6.504, 9.198, 3.252], [2.168, 1.533, 5.42], [2.168, 7.665, 5.42], [6.504, 1.533, 5.42], [6.504, 7.665, 5.42], [4.336, 6.132, 5.42], [4.336, 0.0, 5.42], [0.0, 6.132, 5.42], [0.0, 0.0, 5.42], [0.005, 10.695, 7.518], [6.461, 9.251, 7.539], [4.301, 10.751, 7.568], [0.022, 4.588, 7.601], [4.328, 4.563, 7.572], [2.173, 9.146, 7.628], [2.177, 3.008, 7.664], [6.522, 3.035, 7.656], [0.046, 6.357, 9.586], [4.233, 6.289, 9.592], [6.432, 7.777, 9.683], [0.141, 12.068, 9.738], [4.318, 11.965, 9.92], [2.152, 7.927, 9.939], [2.217, 1.517, 9.962], [6.557, 1.446, 9.903], [4.005, 4.567, 11.634], [0.358, 10.274, 11.746], [0.019, 5.045, 11.846], [4.862, 10.458, 12.016], [6.481, 3.653, 11.723], [0.144, 1.461, 12.398], [4.274, 1.329, 12.503], [6.833, 7.916, 12.685], [6.85, 11.481, 13.27], [2.445, 11.109, 13.411], [4.902, 5.543, 13.937], [3.97, 8.398, 13.98], [1.826, 5.758, 14.242], [6.619, 2.512, 14.236], [2.146, 2.681, 14.353], [0.154, 11.012, 14.833], [8.626, 8.041, 15.06], [7.269, 5.455, 15.056], [4.874, 11.992, 15.303], [4.479, 3.246, 16.333], [6.519, 9.706, 16.408], [2.163, 0.477, 16.396], [2.249, 9.426, 16.444], [-0.008, 3.272, 16.452], [4.5, 6.707, 16.524], [6.762, 0.812, 17.001], [2.272, 4.947, 17.489], [6.573, 4.918, 17.64], [0.052, 11.052, 17.716], [4.295, 10.985, 17.853], [2.269, 7.165, 18.386], [4.368, 1.072, 18.417], [6.629, 7.196, 18.403], [0.15, 1.095, 18.439], [6.583, 2.657, 19.523], [2.253, 2.713, 19.526], [0.084, 8.784, 19.548], [4.433, 8.757, 19.544], [0.104, 5.443, 19.549], [6.565, 11.559, 19.692], [4.417, 5.398, 19.66], [2.206, 11.553, 19.715], [4.39, 0.884, 20.87], [0.074, 0.891, 20.888], [6.583, 6.969, 20.85], [2.26, 6.969, 20.849], [4.414, 3.194, 21.546], [0.08, 3.219, 21.523], [6.59, 9.284, 21.526], [2.249, 9.277, 21.53], [4.414, 10.857, 22.693], [0.08, 10.856, 22.694], [6.583, 4.751, 22.743], [2.25, 4.752, 22.744], [4.418, 7.48, 22.828], [0.081, 7.475, 22.816], [6.578, 1.384, 22.824], [2.241, 1.388, 22.837], [4.413, 2.955, 24.014], [0.074, 2.961, 24.003], [6.586, 9.035, 23.987], [2.245, 9.032, 23.988], [4.417, 5.255, 24.747], [0.079, 5.258, 24.744], [6.583, 11.361, 24.632], [2.248, 11.359, 24.633]]}, "structure_relaxed_in_r2scan": {"lattice_angstrom": [[8.672, 0.0, 0.0], [0.0, 12.264, 0.0], [2.224, -3.707, 43.749]], "species": ["Y", "Y", "Y", "Y", "Y", "Y", "Y", "Y", "Si", "Si", "Si", "Si", "Si", "Si", "Si", "Si", "Y", "Y", "Y", "Y", "Y", "Y", "Y", "Y", "Sb", "Sb", "Sb", "Sb", "Sb", "Sb", "Ga", "Ga", "Ga", "Ga", "Ga", "Ga", "Sb", "Sb", "Sb", "Sb", "Ga", "Ga", "Sb", "Sb", "Ga", "Ga", "Sb", "Sb", "Ga", "Ga", "Sb", "Sb", "Sb", "Sb", "Ga", "Ga", "Ga", "Ga", "Sb", "Sb", "Sb", "Sb", "Ga", "Ga", "Ga", "Ga", "Sb", "Sb", "Sb", "Sb", "Ga", "Ga", "Ga", "Ga", "Sb", "Sb", "Sb", "Sb", "Ga", "Ga", "Ga", "Ga", "Sb", "Sb", "Sb", "Sb", "Ga", "Ga", "Ga", "Ga", "Sb", "Sb", "Sb", "Sb", "Ga", "Ga", "Ga", "Ga", "Sb", "Ga", "Sb", "Sb", "Sb", "Ga", "Ga", "Ga", "Ga", "Ga", "Sb", "Ga", "Ga", "Sb", "Sb", "Sb", "Sb", "Sb", "Sb", "Ga", "Ga", "Y", "Y", "Y", "Ga", "Ga", "Ga", "Sb", "Y", "Sb", "Sb", "Ga", "Sb", "Ga", "Sb", "Y", "Y", "Y", "Y", "Y", "Y", "Ga", "Si", "Si", "Si", "Si", "Si", "Si", "Si", "Si", "Y", "Y", "Y", "Y", "Y", "Y", "Y", "Y", "Si", "Si", "Si", "Si", "Si", "Si", "Si", "Si", "Y", "Y", "Y", "Y", "Y", "Y", "Y", "Y", "Si", "Si", "Si", "Si", "Si", "Si", "Si", "Si"], "cartesian_positions_angstrom": [[2.182, 4.406, -17.878], [6.516, 4.411, -17.877], [4.351, 10.542, -17.766], [0.013, 10.545, -17.758], [2.183, 1.024, -17.744], [6.517, 1.024, -17.749], [0.012, 7.244, -17.671], [4.352, 7.243, -17.66], [0.014, 2.593, -16.584], [4.347, 2.594, -16.584], [2.18, 8.773, -16.399], [6.517, 8.775, -16.4], [4.35, 4.962, -15.962], [0.012, 4.962, -15.964], [2.181, 11.093, -15.723], [6.517, 11.094, -15.724], [6.518, 3.058, -14.704], [2.181, 3.054, -14.705], [2.179, 6.433, -14.567], [6.516, 6.432, -14.576], [4.349, 0.424, -14.595], [0.012, 0.423, -14.596], [4.354, 9.386, -14.384], [0.007, 9.384, -14.383], [0.014, 4.512, -13.285], [4.347, 4.512, -13.286], [6.516, 1.134, -12.15], [2.18, 1.131, -12.149], [2.182, 8.311, -12.011], [6.517, 8.314, -12.01], [4.348, 11.556, -12.011], [0.011, 11.556, -12.011], [4.351, 6.692, -11.808], [0.012, 6.692, -11.808], [2.176, 3.002, -10.109], [6.513, 3.003, -10.108], [8.681, 4.659, -9.914], [4.344, 4.658, -9.914], [4.344, 10.768, -9.534], [0.008, 10.768, -9.534], [6.512, 9.295, -9.502], [2.176, 9.296, -9.504], [2.172, 1.668, -7.687], [6.508, 1.668, -7.688], [4.341, 6.047, -7.614], [0.005, 6.047, -7.614], [6.509, 7.571, -7.548], [2.173, 7.571, -7.548], [4.34, 0.148, -7.495], [8.676, 0.147, -7.495], [0.0, 10.731, -5.42], [0.0, 4.599, -5.42], [4.336, 10.731, -5.42], [4.336, 4.599, -5.42], [2.168, 3.066, -5.42], [2.168, 9.198, -5.42], [6.504, 3.066, -5.42], [6.504, 9.198, -5.42], [2.168, 1.533, -3.252], [2.168, 7.665, -3.252], [6.504, 1.533, -3.252], [6.504, 7.665, -3.252], [4.336, 6.132, -3.252], [4.336, 0.0, -3.252], [0.0, 6.132, -3.252], [0.0, 0.0, -3.252], [4.336, 4.599, -1.084], [4.336, 10.731, -1.084], [0.0, 4.599, -1.084], [0.0, 10.731, -1.084], [6.504, 9.198, -1.084], [6.504, 3.066, -1.084], [2.168, 9.198, -1.084], [2.168, 3.066, -1.084], [6.504, 7.665, 1.084], [6.504, 1.533, 1.084], [2.168, 7.665, 1.084], [2.168, 1.533, 1.084], [0.0, 0.0, 1.084], [0.0, 6.132, 1.084], [4.336, 0.0, 1.084], [4.336, 6.132, 1.084], [0.0, 10.731, 3.252], [0.0, 4.599, 3.252], [4.336, 10.731, 3.252], [4.336, 4.599, 3.252], [2.168, 3.066, 3.252], [2.168, 9.198, 3.252], [6.504, 3.066, 3.252], [6.504, 9.198, 3.252], [2.168, 1.533, 5.42], [2.168, 7.665, 5.42], [6.504, 1.533, 5.42], [6.504, 7.665, 5.42], [4.336, 6.132, 5.42], [4.336, 0.0, 5.42], [0.0, 6.132, 5.42], [0.0, 0.0, 5.42], [0.024, 10.695, 7.52], [6.481, 9.252, 7.535], [4.313, 10.739, 7.55], [0.033, 4.59, 7.597], [4.339, 4.561, 7.565], [2.185, 9.142, 7.626], [2.193, 3.0, 7.672], [6.532, 3.045, 7.64], [0.077, 6.352, 9.581], [4.252, 6.275, 9.572], [6.44, 7.768, 9.673], [0.143, 12.082, 9.738], [4.327, 11.959, 9.883], [2.194, 7.922, 9.932], [2.242, 1.498, 9.966], [6.561, 1.452, 9.871], [4.006, 4.56, 11.625], [0.328, 10.274, 11.731], [0.068, 4.991, 11.833], [4.896, 10.405, 11.917], [6.493, 3.677, 11.62], [0.125, 1.432, 12.421], [4.336, 1.32, 12.506], [6.758, 7.774, 12.68], [6.832, 11.457, 13.166], [2.476, 11.034, 13.404], [4.886, 5.429, 13.993], [3.94, 8.427, 14.008], [1.844, 5.755, 14.305], [6.623, 2.644, 14.22], [2.159, 2.647, 14.321], [0.137, 11.017, 14.773], [8.569, 8.058, 15.042], [7.257, 5.446, 15.051], [4.925, 12.163, 15.359], [4.458, 3.2, 16.32], [6.481, 9.739, 16.38], [2.12, 0.439, 16.377], [2.206, 9.389, 16.453], [0.03, 3.283, 16.423], [4.494, 6.705, 16.508], [6.824, 0.893, 17.014], [2.26, 4.929, 17.482], [6.553, 4.911, 17.613], [0.02, 11.056, 17.728], [4.27, 10.964, 17.852], [2.247, 7.154, 18.354], [4.371, 1.039, 18.416], [6.63, 7.2, 18.381], [0.16, 1.098, 18.467], [6.572, 2.663, 19.546], [2.256, 2.695, 19.551], [0.062, 8.77, 19.557], [4.412, 8.731, 19.541], [0.09, 5.432, 19.536], [6.554, 11.567, 19.696], [4.404, 5.394, 19.657], [2.184, 11.549, 19.725], [4.386, 0.874, 20.899], [0.064, 0.876, 20.945], [6.57, 6.966, 20.86], [2.247, 6.961, 20.859], [4.405, 3.189, 21.558], [0.078, 3.217, 21.542], [6.574, 9.276, 21.539], [2.236, 9.269, 21.547], [4.4, 10.854, 22.741], [0.068, 10.856, 22.738], [6.577, 4.759, 22.783], [2.24, 4.759, 22.768], [4.405, 7.501, 22.837], [0.07, 7.498, 22.838], [6.574, 1.415, 22.868], [2.237, 1.415, 22.88], [4.408, 2.98, 24.072], [0.068, 2.988, 24.065], [6.574, 9.049, 24.051], [2.237, 9.048, 24.05], [4.408, 5.296, 24.754], [0.072, 5.304, 24.741], [6.574, 11.389, 24.672], [2.237, 11.387, 24.677]]}}], "notes_on_the_results": {"notes": ["at electron barriers under 0.20 eV the Fermi level is inside r²SCAN's own conduction band, whose electrons may hold the barrier up", "in all of its cells the two crystals have mixed, so the interface isn't abrupt: the barrier there is that of the mixed layer found, and not of the contact's own crystal and face, and the interface energy includes the heat of that reaction, as far as this thin cell and short search let it go", "the search could add or remove atoms at the chemical potentials given, as if from a reservoir, and the interface energy includes what that gained; had the two crystals been their only source, with pure elements left over, the same cells would give 0.79 J/m², or less if those elements reacted in turn", "the calculated gap is 0.2 to 0.4 eV narrower than the measured one"]}, "run_times": ["structure search with the learned potential PET-MAD, 3 runs (138 to 180 atoms): 887 to 1,036 s each on 16 vCPUs (AMD EPYC).", "r²SCAN relaxation in our DFT code (163 atoms): 224 s on 16 vCPUs (AMD EPYC).", "r²SCAN single point in our DFT code (163 atoms): 269 s on 60 vCPUs (AMD EPYC).", "r²SCAN relaxation in our DFT code (180 atoms): 285 s on 60 vCPUs (Intel Xeon).", "r²SCAN single point in our DFT code (180 atoms): 116 s on 60 vCPUs (AMD EPYC)."]}